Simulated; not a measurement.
{"formula": "CuInS2", "space_group": "R3m", "property": "band gap", "method": {"name": "HSE06, without phonons or spin–orbit coupling, but for the values that name the coupling", "program": "dft", "known_error": "In our tests on 80 compounds of Cu or Ag, HSE06 missed the measured gap by 0.35 eV on average, and was usually too narrow."}, "notes": ["Coordinates of k are in the reciprocal axes of the conventional cell."], "values": {"band_gap_eV": 1.1, "gap_type": "indirect", "valence_top_at": "zone-boundary point k = (0, 0, 1.5)", "conduction_bottom_at": "Γ", "least_direct_gap_eV": 1.19, "least_direct_gap_at": "Γ", "band_gap_with_spin_orbit_eV": 1.07}, "measured": ["Measured on CuInS2 (I-42d): band gap 1.53 eV (bulk).", "Measured on CuInS2 (chalcopyrite, I-42d): band gap 1.5 eV.", "Measured on CuInS2 (chalcopyrite, I-42d): band gap 1.53 eV (300 K).", "Measured on CuInS2 (chalcopyrite, I-42d): band gap 1.55 eV (direct).", "Measured on CuInS2 (chalcopyrite): band gap 1.5 eV (direct, rounded value)."], "structure": {"cell": {"a": 3.846, "c": 18.364}, "sites": [["Cu", "3a", 0, 0, 0], ["In", "3a", 0, 0, 0.1404], ["S", "3a", 0, 0, 0.3767], ["S", "3a", 0, 0, 0.8758]], "relaxed_in": "r²SCAN", "starting_structure": "a calculated one from the Alexandria database"}, "ground_state": {"method": "r²SCAN", "program": "dft", "energy_above_hull_meV_per_atom": 70, "band_gap_eV": 0.42, "magnetic_order": "none"}, "notes_on_the_results": {"notes": ["The gap with spin–orbit coupling is HSE06's, less the 0.03 eV that the coupling takes from the gap in r²SCAN on this structure.", "The remaining notes are on the crystal's structure and ground state.", "The crystal lies 70 meV per atom above another structure of this formula, a measured one (COD 9009929) in space group I-42d."]}, "run_times": {"this_property": ["HSE06 single point with band energies (4 atoms, 196 k-points, bands at 1 k-point): 14 s on 16 vCPUs (AMD EPYC).", "r²SCAN+SOC single point with band energies (4 atoms, 196 k-points, with a search for the band edges over many further k-points): 8 s on 16 vCPUs (AMD EPYC).", "Together these used 5.9 vCPU-minutes.", "Of these, the runs added for a study of the band edges with spin–orbit coupling (methods run: r²SCAN+SOC) used 2.1 vCPU-minutes.", "A calculation may also rest on runs that weren't added for it."]}}